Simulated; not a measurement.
{"formula": "ZrBr4", "space_group": "C2/c", "property": "band gap", "method": {"name": "HSE06, without phonons or spin–orbit coupling, but for the values that name the coupling", "program": "dft", "known_error": "In our tests on 150 semiconductors to which it gave 1 to 4 eV, HSE06 missed the measured gap by 0.3 eV on average, and was up to about 1 eV too narrow in ionic ones."}, "notes": ["HSE06's band edges were sought on its k-mesh, at points where the ground state's bands lie at or near their edges, and where its own levels pointed to a narrower gap. So a place that symmetry doesn't fix is usually taken from those bands, and is only rough.", "Coordinates of k are in the reciprocal axes of the conventional cell."], "structure": {"cell": {"a": 7.601, "b": 15.545, "c": 6.538, "beta": 123.79}, "sites": [["Zr", "4e", 0, 0.0812, 0.25], ["Br", "8f", 0.2355, 0.056, 0.7331], ["Br", "8f", 0.2534, 0.1835, 0.256]], "relaxed_in": "r²SCAN+rVV10", "starting_structure": "a calculated one from the Alexandria database"}, "values": {"band_gap_eV": 3.61, "gap_type": "indirect", "valence_top_at": "zone-boundary point k = (0, 1, 0)", "conduction_bottom_at": "near k = (0.12, 1, −0.5)", "least_direct_gap_eV": 3.71, "least_direct_gap_at": "near k = (0.11, 1, 0.44)", "band_gap_with_spin_orbit_eV": 3.58}, "ground_state": {"method": "r²SCAN+rVV10", "program": "dft", "energy_above_hull_meV_per_atom": 0, "band_gap_eV": 2.91, "magnetic_order": "none"}, "notes_on_the_results": {"notes": ["The gap with spin–orbit coupling is HSE06's, less the 0.03 eV that the coupling takes from the gap in r²SCAN on this structure."]}, "run_times": {"this_property": ["HSE06 single point with band energies (10 atoms, 36 k-points, bands at 8 k-points): 23 s on 16 vCPUs (Intel Xeon).", "r²SCAN single point, 2 runs (10 atoms): 7 s (36 k-points) and 11 s (120 k-points) on 4 vCPUs (Intel Xeon).", "r²SCAN single point with band energies (10 atoms, 36 k-points, bands at 85 k-points): 23 s on 16 vCPUs (Intel Xeon).", "r²SCAN single point with band energies, 2 runs (10 atoms, 36 k-points): 12 s (bands at 43 k-points) and 13 s (bands at 15 k-points) on 4 vCPUs (Intel Xeon).", "r²SCAN+SOC single point with band energies (10 atoms, 36 k-points, with a search for the band edges over many further k-points): 15 s on 16 vCPUs (Intel Xeon).", "Together these used 19 vCPU-minutes.", "Of these, the runs added for a study of the band edges with spin–orbit coupling (methods run: r²SCAN, r²SCAN+SOC) used 13 vCPU-minutes.", "A calculation may also rest on runs that weren't added for it."]}}